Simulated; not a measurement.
{"formula": "Ni2CoTeO6", "space_group": "R3", "property": "magnetic ordering temperature, exchange couplings and magnons", "method": {"name": "r²SCAN+U (U = 2.4 eV on Ni and 2.3 eV on Co) fit to collinear orders' energies, with a classical Monte Carlo", "program": "The DFT code and UppASD 6.0.2", "known_error": "On oxides and fluorides with a U it was mostly too low, and came within a quarter of the measured ordering temperature for 7 of 9 in our first test but only 1 of 11 in a second, where it gave 0.1 to 2 times the measured one, and it was far too high for a ferromagnetic iodide."}, "notes": ["The couplings are from the energies of collinear orders, with the relaxed crystal held. 23 runs were made, in cells of up to 20 atoms. The k-meshes have 49 to 98 points.", "The magnons are from linear spin-wave theory without anisotropy.", "The Curie–Weiss temperature is much rougher than an ordering temperature, and can have the wrong sign where couplings compete.", "A coupling's neighbours are the number of such pairs that an atom of its first site has, on average.", "With a U the couplings and magnons may still be too strong. Classical spins order too low, which can hide that in the temperature.", "An element's sites are numbered as they come in the structure.", "The values leave out spin–orbit coupling.", "The remaining notes are on the crystal's structure and ground state.", "In our tests on oxides, the gap in r²SCAN with a U missed measured ones by 0.5 eV on average, and was about as often too wide as too narrow.", "r²SCAN+U can choose the wrong magnetic order, or give one to a crystal that really has none."], "caution": "Some of these results are doubtful; see the notes after them.", "structure": {"cell": {"a": 5.141, "c": 13.855}, "sites": [["Ni", "3a", 0, 0, 0], ["Ni", "3a", 0, 0, 0.4914], ["Co", "3a", 0, 0, 0.2054], ["Te", "3a", 0, 0, 0.6925], ["O", "9b", 0.0029, 0.7087, 0.6014], ["O", "9b", 0.028, 0.3372, 0.7619]], "relaxed_in": "r²SCAN+U (U = 2.4 eV on Ni and 2.3 eV on Co)", "starting_structure": "a calculated one from the Alexandria database"}, "values": {"neel_temperature_K": 39, "mean_field_temperature_K": 62, "curie_weiss_temperature_K": -19, "model_keeps_the_order": true, "magnon_bandwidth_meV": 20, "fastest_magnon_speed_km_per_s": 3.0, "slowest_magnon_speed_km_per_s": 0.93, "mean_spins_with_what_they_induce_μB": {"Ni1": 2.0, "Ni2": 2.0, "Co": 3.0}, "chief_couplings": [{"pair": "Ni1–Co", "distance_Å": 2.85, "neighbours": 1, "spins": "parallel", "J_meV": 4.25}, {"pair": "Ni1–Co", "distance_Å": 6.2, "neighbours": 3, "spins": "opposed", "J_meV": -0.97}, {"pair": "Ni2–Co", "distance_Å": 3.04, "neighbours": 3, "spins": "parallel", "J_meV": 1.94}, {"pair": "Ni2–Co", "distance_Å": 5.97, "neighbours": 3, "spins": "parallel", "J_meV": -0.58}, {"pair": "Ni2–Co", "distance_Å": 6.05, "neighbours": 3, "spins": "opposed", "J_meV": -0.6}, {"pair": "Ni1–Ni2", "distance_Å": 3.69, "neighbours": 3, "spins": "parallel", "J_meV": -1.1}, {"pair": "Ni1–Ni2", "distance_Å": 3.83, "neighbours": 3, "spins": "opposed", "J_meV": -4.47}, {"pair": "Ni1–Ni1", "distance_Å": 5.14, "neighbours": 6, "spins": "parallel", "J_meV": -0.42}, {"pair": "Co–Co", "distance_Å": 5.14, "neighbours": 6, "spins": "parallel", "J_meV": 0.42}, {"pair": "Ni2–Ni2", "distance_Å": 5.49, "neighbours": 6, "spins": "opposed", "J_meV": -0.31}]}, "ground_state": {"method": "r²SCAN+U", "program": "dft", "energy_above_hull_meV_per_atom": 0, "magnetic_order": "antiferromagnetic"}, "notes_on_the_results": {"notes": ["They are fitted to E = −Σ J e·e over pairs of unit vectors, so a positive J favours parallel spins. There are 16 couplings, out to 6.2 Å, which take in those of longer bonds. Of the couplings, 6 are too small to tell from none, and taken as none. The fit has no separate term for one bond within that reach. The fit misses the energies by 0.24 meV per spin, where those energies span 15 meV per spin. So large a misfit could hide weak couplings that matter, so the results are rough.", "All of one atom's couplings add up to: Ni1 +14.7, Ni2 +17.8, Co +15.6 meV. In such a sum each counts as positive where it favours this order. In the model, parallel spins lie 13 meV per spin above this order, with the structure held.", "In the model this order is stable against every small turn, so no spiral, canting or other order lies lower.", "With the same couplings, quantum spins that all had one S would have mean-field and Curie–Weiss temperatures (S + 1)/S times as large as these classical ones. But the model's moments differ in size, and if the real spins do too, no such factor holds."]}, "run_times": {"this_property": ["r²SCAN+U single point, 12 runs (spin-polarised): from 14 s (10 atoms, 98 k-points) to 29 s (20 atoms, 49 k-points) on 4 vCPUs (AMD EPYC), summing to 4.3 min.", "r²SCAN+U single point, 11 runs (20 atoms, spin-polarised): from 13 s (54 k-points) to 32 s (60 k-points) on 16 vCPUs (AMD EPYC), summing to 3.9 min.", "UppASD, classical Heisenberg Monte Carlo temperature scan with the model's ground state and spin waves (6 spins and 56 couplings per cell, supercells of some thousands of spins): 50 s on 16 vCPUs (Intel Xeon).", "Together these used 92 vCPU-minutes."]}}